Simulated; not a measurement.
{"formula": "CsPuNbO6", "space_group": "Imma", "property": "effective masses", "method": {"name": "r²SCAN without spin–orbit coupling or phonons, as the bare bands' conductivity masses, averaged over each edge's carriers at 300 K", "program": "The DFT code and BoltzTraP2 26.3.1"}, "notes": ["A carrier's mass is the harmonic mean over directions.", "The distance to the next band is the least at one k-point, among the states within 0.1 eV of the edge.", "The moments are held in their order, which a real crystal may have lost at 300 K. Another order, even of nearly the same energy, can halve or double a heavy mass.", "Values are capped at 50 mₑ. A heavier mass is only rough, and the interpolation's noise can make it far too light.", "In reality an actinide's 5f bands are much changed by spin–orbit coupling and by correlation, which are left out, so the figures for any edge that is made of them are only a rough guide.", "The remaining notes are on the crystal's structure and ground state.", "A partly filled 5f shell has several states in r²SCAN, and a calculation can end in one that is up to 0.1 eV per atom above the lowest, with another gap and another ranking of the magnetic orders.", "r²SCAN puts the filled 5f levels of plutonium too high and the empty ones too low, so the real gap may be much wider than r²SCAN's, as it was by 1.5 to 2 eV in our tests of three dioxides.", "The ground state's band edges weren't searched for again with spin–orbit coupling, so its gap with that may be too wide. The ground state's two gaps alone don't show whether spin–orbit coupling has inverted the bands.", "r²SCAN can choose the wrong magnetic order, or give one to a crystal that really has none."], "caution": "Some of these results are doubtful; see the notes after them.", "structure": {"cell": {"a": 7.425, "b": 7.815, "c": 10.711}, "sites": [["Cs", "4e", 0, 0.25, 0.6156], ["Pu", "4a", 0, 0, 0], ["Nb", "4c", 0.25, 0.25, 0.25], ["O", "4e", 0, 0.25, 0.3063], ["O", "4e", 0, 0.25, 0.929], ["O", "16j", 0.1927, 0.0685, 0.1254]], "relaxed_in": "r²SCAN", "starting_structure": "a calculated one from the Alexandria database"}, "values": {"electron_mass_mₑ": 5.4, "electron_masses_by_direction_mₑ": {"along b": 2.4, "along a": 7.6, "along c": "over 50"}, "electron_density_of_states_mass_mₑ": 5.8, "effective_density_of_conduction_states_at_300_K_per_cm3": 3.5e+20, "distance_to_the_next_conduction_band_of_its_spin_eV": 0.0, "hole_mass_mₑ": 5.1, "hole_masses_by_direction_mₑ": {"along b": 2.2, "along a": 8.4, "along c": "over 50"}, "hole_density_of_states_mass_mₑ": 5.6, "effective_density_of_valence_states_at_300_K_per_cm3": 3.4e+20, "distance_to_the_next_valence_band_of_its_spin_eV": 0.32}, "ground_state": {"method": "r²SCAN", "program": "dft", "energy_above_hull_meV_per_atom": 66, "magnetic_order": "antiferromagnetic", "kind_of_order_is_decided_in_this_method": false}, "notes_on_the_results": {"notes": ["Electrons: 2.35 mₑ along b, 7.63 along a and over 270 along c, with a harmonic mean of 5.35. Their density-of-states mass, with all bands and valleys, is 5.82 mₑ. At the edge's own wavevector, the next band of its spin lies 0.08 eV higher. Among the states within 0.1 eV of the edge, that vertical distance falls to zero.", "Holes: 2.16 mₑ along b, 8.44 along a and 240 along c, with a harmonic mean of 5.12. Their density-of-states mass, with all bands and valleys, is 5.64 mₑ. At the edge's own wavevector, the next band of its spin lies 0.51 eV lower. Among the states within 0.1 eV of the edge, that vertical distance falls to about 0.32 eV.", "The gap of these bands, 0.51 eV, is well under HSE06's, 2.09, so their edges may be other states than the real ones, or have other shapes.", "The magnetic cell is twice as large as the crystal's primitive cell. That folds the bands, so the next band can be the same one, brought from another wavevector.", "The remaining notes are on the crystal's structure and ground state.", "The ground state's moments on plutonium are the spins alone, without the orbital moments that spin–orbit coupling brings. The real moments on plutonium, and their order, may be quite different, or they may vanish.", "The magnetic order is undecided, since the lowest states are too close to rank with confidence.", "The gap depends on the order: in r²SCAN and on the same k-points, another state, with a net moment of 2.0 μB per formula unit, has a gap that is 0.22 eV narrower."], "on_the_method": {"known_error": "We have no test on magnets or on bands as narrow as its electrons' and holes', whose masses depend strongly on the functional, and whose real carriers often hop as small polarons."}}, "run_times": {"this_property": ["r²SCAN single point with band energies, 6 runs (36 atoms, 64 k-points, spin-polarised): from 77 s (bands at 1 k-point) to 7.5 min (bands at 320 k-points) on 16 vCPUs, summing to 20 min.", "BoltzTraP2, band interpolation and Boltzmann transport (36 atoms, 12 bands, 247 irreducible k-points): 3 s on 4 vCPUs (AMD EPYC).", "Together these used 5.4 vCPU-hours."]}}